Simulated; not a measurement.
{"material": "amorphous SiO₂/largely crystalline HfO₂ with an oxide layer of 75% Lu and 25% Sc", "family": "dipole layers between amorphous silica and largely crystalline hafnia", "design": {"dopant": "Sc", "codopant": "Lu", "share": 75}, "added_cations_1e14_per_cm2": {"Lu": 5.44, "Sc": 1.81}, "method": "Learned potentials made this structure. NEP89 quenched the two films, and PET-MAD relaxed them, and then, with every mass set to 25 u, melted the middle of the stack at 5000 K, held it at 3200 K for 4.5 ps, cooled it to 1400 K in 9 ps and then to 100 K, and relaxed it. r²SCAN at 500 eV (PAW, Γ point, dipole correction) then relaxed it for up to 12 steps, towards 0.12 eV/Å. Atoms tagged 0 stayed where the potentials put them, and those tagged 2 moved as one body. The undoped stacks' and crystalline oxides' values were calculated beforehand in the DFT code, with the same PAW files. A threshold shift is the vacuum step of a blank, which is the same stack with a layer of HfO₂, less this stack's.", "check_against_measurements": "This method missed its check: for six elements, differences between mean shifts were 0.32 V off, where 0.25 was allowed and predicting no change gives 0.44. That supports a large change's direction, and not its size. The other quantities are unchecked. No measured shift was compared for Lu. Measured with Sc alone, in other stacks: −0.05 V for a whole film of its oxide, with fixed charge taken out (Adachi et al., ECS Transactions 11(4), 157, 2007).", "limits": "There is no silicon channel, gate metal or fixed charge, and the layer was put at the interface by hand. The potentials have no explicit long-range electrostatics. PET-MAD's energies favour large dipoles more than r²SCAN's do, so it probably exaggerates differences between layers. The slab's free faces can set its gap. The melt's height is fixed by an assumed volume for each oxide, which the added thickness mostly repeats.", "note": "This is one small glass. Its step scatters from glass to glass by 0.6 to 1.2 V, depending on the layer, so only the mean of many is a prediction. A state's shares are as the DFT code divides it among the atoms, and another division would give other shares.", "zero_of_the_shifts": "The blank only adds HfO₂ to HfO₂, which should shift nothing, yet its vacuum step lies 0.26 ± 0.05 V from that of the stack with no layer, for an unknown cause. So the zero of these shifts is unsure by about that much, and those from the blank were mostly more negative than the measured ones. This layer's mean shift is negative from the blank and positive from the stack with no layer, so the calculation doesn't show which way it moves a threshold.", "threshold_shift_of_all_cells_V": {"mean": -0.256, "standard_error": 0.078, "cells": 124, "mean_from_the_stack_with_no_layer": 0.012}, "r2SCAN": {"vacuum_step_hafnia_less_silica_eV": 0.657, "slab_gap_eV": 3.119, "highest_filled_state_shares": {"O": 0.95, "Si": 0.0, "Hf": 0.05, "Lu": 0.0, "Sc": 0.0}, "lowest_empty_state_shares": {"O": 0.65, "Si": 0.29, "Hf": 0.02, "Lu": 0.03, "Sc": 0.02}, "threshold_shift_V": -1.759, "largest_force_left_eV_per_angstrom": 0.117, "dopants": {"Lu": {"effective_coordination_number": 5.3, "oxygen_bond_angstrom": 2.208, "share_of_its_oxygens_on_Si": 0.32, "share_of_its_oxygens_on_Hf": 0.68}, "Sc": {"effective_coordination_number": 3.97, "oxygen_bond_angstrom": 2.018, "share_of_its_oxygens_on_Si": 0.38, "share_of_its_oxygens_on_Hf": 0.5}}, "Si_O_Si_bridges": 42, "oxygens_on_one_Si": 12, "O_O_bonds": 0}, "structure_from_the_learned_potentials": {"cell_angstrom": [10.5, 10.5, 29.0], "elements": "O Si O Si O O Si Si O Si O Si O O O O Si O O O O Si Si O O O Si O O O O O Si O O O O Si O O O O Si O O Si Si Si O O O Si O O Si O O O O O O Si Si O O O O O Si Si Si Si O O O O O Hf O Hf O Hf O O O O Hf O O O Hf O O O Hf Hf O O O O O Hf O O O Hf O O O O O Hf Hf Hf Hf Hf Hf O O Hf O O O O Hf Hf O Hf O O Hf O Hf O O O O Hf Hf Hf O O O O O Lu O O Lu Lu O O O Sc Lu Lu O O O O Lu O O Sc", "tags": "11000111100000111010100001100110101010001001010000001100100111111111110012121112111122121221121111122122122212211212212221221212222211112212121111111111111111111111", "positions_angstrom": [[9.768, 8.515, 12.185], [6.786, 1.19, 10.672], [5.775, 4.204, 5.553], [0.482, 7.724, 6.196], [7.397, 4.171, 7.563], [3.129, 3.973, 9.979], [4.06, 0.373, 11.891], [1.139, 9.111, 14.916], [5.349, 1.348, 11.509], [7.151, 4.893, 6.116], [1.87, 5.605, 8.432], [2.647, 4.184, 8.442], [4.549, 8.046, 6.454], [10.038, 4.964, 7.428], [6.902, 2.458, 9.653], [6.568, 5.54, 10.987], [5.854, 6.619, 9.96], [0.224, 9.252, 5.652], [7.121, 7.792, 9.98], [6.677, 8.81, 7.567], [2.836, 1.28, 12.413], [1.114, 0.074, 6.105], [10.056, 5.0, 5.797], [2.691, 8.866, 8.358], [0.391, 0.531, 7.473], [9.757, 5.125, 12.345], [3.355, 5.189, 11.046], [0.072, 7.45, 7.772], [1.223, 1.496, 5.324], [10.287, 5.59, 9.937], [0.277, 0.371, 11.905], [8.544, 4.627, 5.292], [2.445, 9.74, 9.727], [0.797, 4.043, 5.316], [1.836, 5.396, 11.613], [3.434, 2.932, 5.608], [6.934, 10.321, 9.802], [5.918, 7.465, 7.085], [4.088, 4.281, 7.707], [10.306, 6.548, 5.314], [0.429, 3.209, 17.814], [8.363, 1.619, 7.658], [0.286, 5.98, 8.452], [0.611, 3.076, 11.0], [2.669, 10.062, 6.158], [5.828, 5.187, 12.483], [9.507, 0.617, 8.28], [7.537, 9.067, 8.913], [5.611, 6.534, 8.378], [2.092, 7.518, 6.144], [8.942, 9.605, 8.385], [4.738, 3.371, 6.51], [7.749, 1.244, 11.96], [9.75, 1.272, 9.73], [7.131, 2.637, 8.048], [1.788, 3.089, 7.57], [0.263, 2.71, 13.915], [5.706, 2.26, 7.281], [6.842, 6.506, 6.148], [4.285, 4.65, 12.281], [1.765, 0.753, 9.771], [0.564, 1.452, 10.656], [0.488, 6.286, 16.263], [5.8, 7.526, 15.856], [4.255, 6.482, 10.492], [1.461, 8.813, 10.645], [8.372, 6.196, 14.452], [3.828, 9.995, 10.517], [0.7, 9.224, 12.009], [0.354, 4.731, 11.235], [1.808, 2.898, 5.932], [3.081, 8.616, 6.792], [10.4, 10.16, 14.911], [2.064, 9.013, 23.704], [1.988, 2.768, 19.764], [5.564, 9.011, 23.7], [1.974, 1.733, 15.597], [2.168, 4.209, 18.373], [5.388, 5.446, 20.011], [3.815, 2.613, 23.266], [1.938, 0.245, 19.868], [5.851, 9.22, 17.377], [7.301, 0.049, 18.004], [3.817, 5.584, 17.985], [3.817, 4.083, 21.875], [7.317, 4.082, 21.884], [7.554, 6.541, 16.24], [2.073, 6.57, 23.648], [9.214, 8.064, 19.872], [0.314, 4.086, 21.887], [7.314, 2.609, 23.27], [8.067, 1.291, 14.694], [5.564, 0.172, 20.087], [9.064, 6.569, 23.655], [3.768, 6.793, 19.617], [0.3, 1.646, 19.492], [3.793, 3.097, 17.842], [0.022, 0.503, 17.831], [2.124, 7.949, 19.768], [2.068, 3.762, 23.696], [7.318, 1.357, 21.684], [5.652, 8.535, 14.08], [3.823, 6.611, 21.69], [0.307, 1.36, 21.689], [9.101, 0.242, 20.038], [5.567, 5.2, 22.172], [0.312, 9.331, 21.89], [7.317, 6.609, 21.693], [1.258, 6.004, 17.663], [3.813, 9.331, 21.883], [9.062, 3.76, 23.704], [5.384, 4.366, 18.372], [3.699, 0.744, 15.838], [3.816, 7.862, 23.276], [0.309, 6.937, 19.536], [0.314, 7.865, 23.283], [9.064, 5.201, 22.18], [7.068, 4.968, 17.41], [5.566, 1.317, 23.636], [7.315, 7.861, 23.28], [3.813, 1.356, 21.684], [4.45, 2.1, 14.569], [7.317, 9.329, 21.885], [5.566, 6.567, 23.649], [9.138, 9.363, 18.454], [0.313, 2.613, 23.274], [4.05, 0.292, 17.718], [5.566, 10.445, 22.167], [0.317, 6.612, 21.698], [9.062, 9.012, 23.708], [2.063, 10.448, 22.172], [5.562, 3.759, 23.696], [9.121, 4.2, 18.0], [0.324, 8.404, 17.957], [2.425, 9.563, 15.821], [8.756, 2.607, 19.126], [2.063, 1.321, 23.64], [9.063, 10.449, 22.173], [7.219, 1.265, 19.627], [2.068, 5.202, 22.174], [5.396, 10.01, 15.551], [9.061, 1.318, 23.647], [7.706, 8.199, 17.374], [2.126, 5.419, 20.025], [6.706, 4.109, 13.243], [6.421, 2.086, 13.687], [9.003, 3.512, 16.035], [4.575, 9.804, 12.992], [3.865, 1.55, 19.526], [8.327, 6.966, 12.527], [4.466, 8.295, 18.45], [0.8, 5.108, 15.208], [5.86, 2.708, 19.344], [2.244, 2.573, 13.85], [8.88, 10.492, 13.332], [2.198, 9.398, 18.25], [0.675, 7.65, 15.411], [1.61, 8.998, 13.327], [5.892, 6.698, 13.091], [7.463, 8.856, 13.496], [10.226, 1.701, 15.912], [9.607, 5.267, 19.624], [9.458, 6.13, 16.878], [9.687, 4.366, 14.356]]}, "structure_after_r2SCAN": {"cell_angstrom": [10.5, 10.5, 29.0], "elements": "O Si O Si O O Si Si O Si O Si O O O O Si O O O O Si Si O O O Si O O O O O Si O O O O Si O O O O Si O O Si Si Si O O O Si O O Si O O O O O O Si Si O O O O O Si Si Si Si O O O O O Hf O Hf O Hf O O O O Hf O O O Hf O O O Hf Hf O O O O O Hf O O O Hf O O O O O Hf Hf Hf Hf Hf Hf O O Hf O O O O Hf Hf O Hf O O Hf O Hf O O O O Hf Hf Hf O O O O O Lu O O Lu Lu O O O Sc Lu Lu O O O O Lu O O Sc", "tags": "11000111100000111010100001100110101010001001010000001100100111111111110012121112111122121221121111122122122212211212212221221212222211112212121111111111111111111111", "positions_angstrom": [[10.012, 8.459, 12.24], [6.9, 1.196, 10.661], [5.775, 4.204, 5.553], [0.482, 7.724, 6.196], [7.397, 4.171, 7.563], [3.179, 3.992, 9.968], [4.226, 0.37, 11.849], [1.55, 9.182, 14.87], [5.492, 1.38, 11.496], [7.151, 4.893, 6.116], [1.87, 5.605, 8.432], [2.647, 4.184, 8.442], [4.549, 8.046, 6.454], [10.038, 4.964, 7.428], [6.967, 2.481, 9.65], [6.566, 5.508, 10.917], [5.865, 6.63, 9.96], [0.224, 9.252, 5.652], [7.125, 7.802, 9.963], [6.677, 8.81, 7.567], [3.006, 1.29, 12.337], [1.114, 0.074, 6.105], [10.056, 5.0, 5.797], [2.691, 8.866, 8.358], [0.391, 0.531, 7.473], [9.833, 5.061, 12.315], [3.404, 5.213, 11.042], [0.072, 7.45, 7.772], [1.223, 1.496, 5.324], [10.294, 5.599, 9.932], [0.421, 0.353, 11.869], [8.544, 4.627, 5.292], [2.545, 9.769, 9.716], [0.797, 4.043, 5.316], [1.874, 5.401, 11.572], [3.434, 2.932, 5.608], [6.956, 10.343, 9.765], [5.918, 7.465, 7.085], [4.088, 4.281, 7.707], [10.306, 6.548, 5.314], [0.867, 3.15, 17.686], [8.363, 1.619, 7.658], [0.286, 5.98, 8.452], [0.677, 3.076, 10.886], [2.669, 10.062, 6.158], [5.909, 5.218, 12.458], [9.507, 0.617, 8.28], [7.537, 9.067, 8.913], [5.611, 6.534, 8.378], [2.092, 7.518, 6.144], [8.942, 9.605, 8.385], [4.738, 3.371, 6.51], [7.919, 1.203, 11.905], [9.804, 1.24, 9.728], [7.131, 2.637, 8.048], [1.788, 3.089, 7.57], [0.595, 2.756, 13.796], [5.706, 2.26, 7.281], [6.842, 6.506, 6.148], [4.34, 4.697, 12.284], [1.842, 0.767, 9.712], [0.647, 1.44, 10.618], [0.95, 6.294, 16.156], [6.22, 7.6, 15.816], [4.269, 6.522, 10.485], [1.599, 8.813, 10.625], [8.669, 6.209, 14.42], [3.955, 10.041, 10.441], [0.907, 9.216, 12.018], [0.414, 4.705, 11.196], [1.808, 2.898, 5.932], [3.081, 8.616, 6.792], [10.719, 10.134, 14.844], [2.611, 8.87, 23.54], [2.546, 2.638, 19.527], [6.111, 8.868, 23.536], [2.292, 1.826, 15.516], [2.65, 4.071, 18.148], [5.901, 5.263, 19.809], [4.362, 2.471, 23.102], [2.438, 0.113, 19.699], [6.261, 9.279, 17.311], [7.83, 0.065, 17.799], [4.307, 5.351, 17.785], [4.364, 3.94, 21.711], [7.863, 3.939, 21.72], [7.951, 6.561, 16.232], [2.62, 6.427, 23.484], [9.727, 7.994, 19.739], [0.86, 3.943, 21.723], [7.86, 2.466, 23.106], [8.382, 1.34, 14.621], [6.13, -0.001, 19.892], [9.61, 6.426, 23.491], [4.272, 6.603, 19.455], [0.811, 1.537, 19.347], [4.252, 2.791, 17.424], [0.461, 0.468, 17.679], [2.652, 7.78, 19.651], [2.614, 3.619, 23.532], [7.865, 1.214, 21.52], [5.879, 8.614, 14.082], [4.369, 6.468, 21.526], [0.853, 1.217, 21.525], [9.623, 0.156, 19.88], [6.114, 5.058, 22.008], [0.858, 9.189, 21.726], [7.864, 6.467, 21.529], [1.734, 5.906, 17.529], [4.36, 9.188, 21.719], [9.609, 3.618, 23.54], [5.89, 4.201, 18.178], [4.069, 1.063, 15.965], [4.362, 7.72, 23.112], [0.803, 6.865, 19.42], [0.861, 7.722, 23.119], [9.611, 5.059, 22.016], [7.547, 4.915, 17.334], [6.112, 1.175, 23.472], [7.861, 7.719, 23.116], [4.36, 1.214, 21.52], [4.734, 2.161, 14.455], [7.863, 9.186, 21.721], [6.112, 6.424, 23.485], [9.645, 9.285, 18.306], [0.859, 2.471, 23.11], [4.543, 0.096, 17.685], [6.112, 10.302, 22.003], [0.863, 6.469, 21.534], [9.609, 8.87, 23.544], [2.609, 10.306, 22.008], [6.108, 3.616, 23.532], [9.583, 4.158, 17.926], [0.838, 8.334, 17.834], [2.817, 9.723, 15.744], [9.242, 2.567, 19.041], [2.609, 1.179, 23.476], [9.609, 10.306, 22.009], [7.75, 1.18, 19.47], [2.614, 5.059, 22.01], [5.74, 10.133, 15.481], [9.607, 1.176, 23.483], [8.152, 8.184, 17.33], [2.667, 5.236, 19.834], [6.808, 4.134, 13.178], [6.702, 2.095, 13.632], [9.407, 3.486, 15.964], [4.792, 9.777, 12.888], [4.381, 1.392, 19.402], [8.489, 6.955, 12.532], [4.952, 8.112, 18.302], [1.226, 5.14, 15.053], [6.302, 2.55, 19.143], [2.559, 2.641, 13.755], [9.109, 10.463, 13.317], [2.778, 9.22, 18.127], [1.218, 7.673, 15.348], [1.927, 9.052, 13.254], [6.049, 6.726, 13.057], [7.673, 8.867, 13.426], [10.596, 1.676, 15.824], [10.097, 5.202, 19.528], [9.908, 6.121, 16.739], [10.045, 4.396, 14.332]]}, "run_times": ["melt and quench of 2 cells with the learned potential PET-MAD, 64 runs (164 atoms): 2,024 to 5,140 s each on 4 vCPUs (AMD EPYC, Intel Xeon).", "r²SCAN relaxation, 128 runs (164 atoms): 130 to 1,020 s each on 16 vCPUs (AMD EPYC, Intel Xeon).", "HSE06 single point, 4 runs (164 atoms): 425 to 596 s each on 16 vCPUs (AMD EPYC)."]}